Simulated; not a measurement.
{"title": "Diffusion of Ni through MoSi₂, by Si vacancies", "series": ["Guests in MoSi₂, on the Si site", "Ni in silicides, on a non-metal's site"], "method": "Plane-wave PAW DFT in our DFT code, in a neutral periodic cell of the ideal crystal, of fixed size, at 0 K, with no zero-point energy or spin–orbit coupling. The learned potential PET-OMat-S 1.0 proposed starting structures, and gives none of the values. r²SCAN relaxed them with quicker settings: a 2×2×2 k-mesh, a smearing of 0.2 eV, coarser grids, larger cores for a host's late metals, and plane waves that fade out around 390 eV. r²SCAN's energies are single points at those structures, on a 5×5×5 mesh (interpolated from a coarser one) with that cutoff at 510 eV and a search for lower electronic and magnetic states, and are extrapolated from a smearing of 0.1 eV to none. PBEsol, RPBE and optB86b-vdW gave single points on the coarse mesh, with spin only where r²SCAN has moments and with those structures stretched to each one's own lattice, and take r²SCAN's correction for the mesh.", "search": "The potential found 16 forms and tried 58 paths between them. r²SCAN then made 15 relaxations, screened the saddles that could matter by single points, and made 6 climbing-image elastic bands, from bent starts. No saddle's vibrations were calculated. The search allows one vacancy, within 4.7 Å of the guest, and at most one host atom on a wrong site, so it leaves out clusters of vacancies. This is diffusion through the perfect lattice, while in a real film grain boundaries are often much faster.", "definitions": "The migration barrier is the highest saddle of the lowest path found on which the guest can travel without end, over the defect's lowest form. The pair has to travel as a whole, so the vacancy must also get round the guest, or leave it and come back. A binding energy is positive where the two attract. The activation energies are the highest saddle over the lone guest on its site, with and without the cost of making the vacancy, and hold at low temperature while few guests are paired. But where a vacancy costs less than the binding energy, most guests on these sites are paired in equilibrium, so the one with equilibrium vacancies counts from the pair, and equals the migration barrier. Clusters aren't allowed for. A guest that prefers another sort of site has to pay that difference too. A removed host atom goes to a reservoir at either of two limits. Each is where the host meets that pure element (body-centred cubic Mo; diamond-cubic Si) or, if that comes first, where the other element's vacancies cost nothing. Each method has its own limits, which are named as in r²SCAN. These are outer bounds, which ignore antisites, the host's other compounds and any that the guest would form. A relaxation volume is by how much the defect would swell the crystal at a fixed shape (which the bulk modulus also assumes), and directions are on the conventional cell's three axes.", "known_errors": "Against measurements, the main method's activation energies with equilibrium vacancies, taken at a pure element's chemical potential or midway between the two and not at these records' narrower limits, were 51% off on average (2.25 eV, and at worst 101% too high, for Mo in MoSi₂) for 10 cases in TiC, ZrC, NbC, NiAl, MoSi₂, TiSi₂, CoSi₂ and TiN, and 9 were too high. That misses our mark for the values. The other functionals erred alike. The cell's size and the search's limits explain a part. The rest, which wasn't tested, is probably that real samples are off stoichiometry, and diffuse by clusters of defects or along boundaries. So diffusion in a real film may be many decades faster. The barrier wasn't checked apart from the other terms. In tests, a final mesh 1.6 times as dense moved 9 barriers by 0.01 eV on average (0.4% of their size, and 0.03 eV at most), and 21 vacancies' formation energies by 0.03 eV on average (1.4% of their size, and 0.13 eV at most). Cells of twice the size moved 14 barriers by 0.09 eV on average (3.0% of their size, and 0.39 eV at most), and 12 vacancies' formation energies by 0.07 eV on average (2.3% of their size, and 0.29 eV at most). VASP in our DFT code's place moved 7 barriers by 0.01 eV on average (0.3% of their size, and 0.02 eV at most), and 4 vacancies' formation energies by 0.01 eV on average (0.3% of their size, and 0.02 eV at most). The search can miss a lower path or form. Of 53 routes that a test searched again, twice as hard and with other potentials, 4 ended with a saddle or a resting form over 0.1 eV lower, and 2 with one that much higher, by up to 23% of the barrier. Binding energies are less sure in proportion. The denser mesh moved 7 of them by 0.03 eV on average (9% of their size, and 0.06 eV at most), and the larger cells moved 10 by 0.04 eV (10%, and 0.14 eV at most).", "doubts": ["Some of these results are doubtful; see the notes after them."], "host": {"name": "MoSi₂", "structure": "tetragonal MoSi₂ type", "space_group": "I4/mmm (139)", "r²SCAN lattice constants, Å": [3.202, 3.202, 7.819], "r²SCAN bulk modulus, GPa": 219, "supercell": "192 sites, at least 15.01 Å from their images", "formation energy, eV per atom": {"r²SCAN": -0.47, "PBEsol": -0.6, "RPBE": -0.46, "optB86b-vdW": -0.46}, "r²SCAN mean Bader charges, e": {"Mo": 0.15, "Si": -0.08}, "r²SCAN chemical potentials, in eV from the pure elements'": {"Mo-rich": {"Si": -0.71}, "Si-rich": {"Mo": -1.41}}}, "values": {"migration barrier, eV": {"r²SCAN": 0.4, "PBEsol": 0.3, "RPBE": 0.29, "optB86b-vdW": 0.24}, "binding energy of the lowest pair, eV": {"r²SCAN": -0.47, "PBEsol": -0.53, "RPBE": -0.45, "optB86b-vdW": -0.5}, "activation energy at a fixed concentration of vacancies, eV": {"r²SCAN": 0.87, "PBEsol": 0.83, "RPBE": 0.75, "optB86b-vdW": 0.75}, "r²SCAN binding energy of a pair 4.52 Å apart, partly with the quicker settings, eV": -0.54, "the path's highest hop that moves the guest": {"in which": "the guest moves 1.12 Å", "its top over the lowest pair, eV": {"r²SCAN": 0.18, "PBEsol": 0.18, "RPBE": 0.15, "optB86b-vdW": 0.16}}, "directions": "That barrier is for travel within the (0 0 1) plane or any equivalent. A vacancy that goes further than 4.7 Å from the guest wasn't tried, and might open more directions at that barrier.", "migration barrier in all three dimensions (an upper bound), eV": {"r²SCAN": 2.2, "PBEsol": 2.12, "RPBE": 2.0, "optB86b-vdW": 1.97}, "agreement": "r²SCAN, PBEsol, RPBE and optB86b-vdW put the migration barrier from 0.24 to 0.40 eV, a spread of 40% of r²SCAN's value."}, "rates": {"about": "Each is log₁₀ of a rate in s⁻¹, as ν exp(−E/kT) with that functional's energy. ν is 3.4 THz, the frequency in a sine-shaped well of the limiting hop's r²SCAN height, length and mass. That leaves out the entropy and the number of equivalent hops, which can add two or more decades, and an error of 0.1 eV is 0.75 decades at 400 °C. Where the barrier is under a few kT, this law doesn't hold.", "one pair's passages over the highest saddle": {"100 °C": {"r²SCAN": 7.1, "PBEsol": 8.4, "RPBE": 8.6, "optB86b-vdW": 9.2}, "400 °C": {"r²SCAN": 9.5, "PBEsol": 10.3, "RPBE": 10.3, "optB86b-vdW": 10.7}, "800 °C": {"r²SCAN": 10.6, "PBEsol": 11.1, "RPBE": 11.2, "optB86b-vdW": 11.4}}}, "the lowest form, in r²SCAN": {"form": "The guest is on a site of Si, 0.2 Å from its centre. Empty site: Si (2.4 Å from the guest).", "guest's nearest atoms' distances, Å": {"Si": [2.42, 2.42, 2.63, 3.0, 3.0], "Mo": [2.6, 2.63, 2.71, 2.71, 2.82]}, "guest's Bader charge, e": -0.14, "guest's Bader volume, Å³": 12.2, "guest's moment, μB": 0.68, "relaxation volume, Å³": -1.9, "atoms around the guest (x y z from it, Å)": "Si 1.57 1.40 1.19; Si -1.40 -1.57 1.19; Si 1.63 -1.63 1.17; Mo -1.50 1.50 -1.51; Si 0.12 -0.12 -2.62; Mo 0.15 -0.15 2.62; Mo -1.51 -1.73 -1.44; Mo 1.73 1.51 -1.44; Mo 1.72 -1.72 -1.42; Si -3.00 -0.04 -0.10; Si 0.04 3.00 -0.10; Si 0.10 -3.27 -0.12; Si 3.27 -0.10 -0.12"}, "the highest saddle, in r²SCAN": {"on a hop in which": "an atom of Si moves 2.33 Å", "that atom's nearest atoms' distances, Å": {"Mo": [2.38, 2.43, 2.82], "Si": [2.38, 2.74, 2.84], "Ni": [2.39]}, "guest's nearest atoms' distances, Å": {"Si": [2.39, 2.43, 2.51, 2.56, 2.59, 3.05], "Mo": [2.62, 2.69, 2.7, 2.7, 2.75]}, "guest's Bader charge, e": -0.23, "guest's Bader volume, Å³": 11.7, "guest's moment, μB": 0.73, "relaxation volume, Å³": 0.0, "atoms around the guest (x y z from it, Å)": "Si -2.33 -0.37 0.37; Si 1.51 -1.47 1.21; Si 1.56 1.57 1.19; Si -1.49 1.68 1.25; Si 0.04 0.05 -2.59; Mo 0.04 0.09 2.62; Mo -1.57 1.68 -1.40; Mo 1.67 -1.57 -1.42; Mo -1.55 -1.61 -1.51; Mo 1.67 1.68 -1.40; Si -0.02 -3.05 -0.07; Si 3.20 0.04 -0.09; Si 0.04 3.23 -0.10"}, "path": {"about": "Energies here are r²SCAN's with the quicker settings, over form A, which is the lowest with the final ones. These hops can be repeated without end, and each round advances the guest by 1.6 Å along [0 1 0] on average.", "forms": {"A": {"energy, eV": 0.0, "form": "The guest is on a site of Si, 0.2 Å from its centre. Empty site: Si (2.4 Å from the guest)."}, "B": {"energy, eV": 0.17, "form": "The guest is on a site of Si, 0.12 Å from its centre. Empty site: Si (3.1 Å from the guest)."}, "C": {"energy, eV": 0.02, "form": "The guest lies off the sites, 1.31 Å from the nearest. Empty sites: Si (1.3 Å from the guest), Si (1.3 Å from the guest)."}}, "hops": [{"from": "A", "to": "B", "in which": "an atom of Si moves 2.33 Å", "top, eV": 0.36}, {"from": "B", "to": "A", "in which": "an atom of Si moves 2.33 Å", "top, eV": 0.36}, {"from": "A", "to": "C", "in which": "the guest moves 1.12 Å", "top, eV": 0.16}, {"from": "C", "to": "A", "in which": "the guest moves 1.12 Å", "top, eV": 0.16}]}, "notes_on_the_results": {"doubts": ["In r²SCAN the guest and a vacancy on the Si sites still repel by 0.54 eV when 4.52 Å apart. If that comes from the cell's size, that site's solution, binding and activation energies are off by up to as much."]}, "run_times": ["r²SCAN relaxation of the perfect supercell, in our DFT code (192 atoms): 129 s on 16 vCPUs (AMD EPYC).", "r²SCAN single points at the full cutoff, on the fine mesh with a search for lower electronic states, and on the coarse mesh, in our DFT code, 8 runs (191 to 192 atoms): 902 to 3,084 s each on 32 vCPUs (AMD EPYC, Intel Xeon).", "single points in PBEsol, RPBE, optB86b-vdW, in our DFT code, 2 runs (191 to 192 atoms): 317 to 346 s each on 8 vCPUs (AMD EPYC).", "relaxations of a reference crystal or molecule in each functional, in our DFT code, 8 runs (1 to 8 atoms): 6 to 64 s each on 8 vCPUs (AMD EPYC).", "a search for forms and paths with the learned potential PET-OMat-S 1.0, which only proposes structures (191 atoms): 946 s on 8 vCPUs (AMD EPYC).", "a stretch of the search for the lowest path, which is many r²SCAN relaxations and elastic bands, in our DFT code, 8 runs (191 atoms): 715 to 6,259 s each on 16 vCPUs (AMD EPYC, Intel Xeon).", "single points in PBEsol, RPBE, optB86b-vdW, in our DFT code, 2 runs (191 to 192 atoms): 1,436 to 24,096 s each on 16 vCPUs (Intel Xeon).", "a search for single sites' forms with the learned potential PET-OMat-S 1.0, which only proposes structures, 2 runs (191 to 192 atoms): 144 to 585 s each on 4 vCPUs (AMD EPYC).", "r²SCAN relaxations of one site, in our DFT code, 2 runs (191 to 192 atoms): 144 to 777 s each on 8 vCPUs (AMD EPYC, Intel Xeon)."]}